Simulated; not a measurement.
{"formula": "Ba2SnS4", "space_group": "Pna2_1", "property": "orbital make-up of the electronic states", "method": {"name": "r²SCAN+rVV10, with Löwdin's projections of the states", "program": "our DFT code", "known_error": "In our tests on 61 crystals, our DFT code and VASP agreed within 0.05 eV on a centre and 1 point on a share nine times in ten, but another choice of orbitals often changes a share by 10 to 60% of itself, and typically moves a centre by 0.1 eV, or by 0.3 for an early metal's d and 0.7 for a metal's p."}, "notes": ["Our DFT code projects the states on free atoms' orbitals, made orthogonal by Löwdin's method, and our own script averages over energy, so counts and shares are approximate.", "A shell's centre is the mean energy of the middle 80% of its filled states, over all its element's atoms, and its marks are the means around their 10% and 90% points. Its count includes its share of the bonds, so a formally empty shell has one too.", "Energies are from the valence-band top, and states are counted down to −17 eV. A shell may have gaps between its marks, so its centre is a mean and needn't be a level. Weight in a distant band can pull a mark far out, and the centre too.", "The shares of the highest filled and the lowest empty state are means over any states that are degenerate with them. Those within 0.3 eV can differ, since a flatter band nearby can outweigh that state.", "The rest of the states lies in shells that aren't named, such as most elements' outer s, or in no orbital, as between the atoms. Most metals' empty p shells aren't projected on, so their neighbours' counts and shares take in part of that weight.", "The empty d shell of Ba is projected on for the shares, and not for the counts.", "The d shell of Ba is wide enough to take in part of the neighbours' states, so its weight in the filled states can be too high.", "These states are calculated without spin–orbit coupling, which would split Ba 5p and Sn 5p.", "The remaining notes are on the crystal's structure and ground state.", "A real form can lie above another if it is made at high pressure or temperature. DFT can also misrank two forms, as r²SCAN puts rutile above anatase, and hcp Co above bcc.", "The gap in r²SCAN+rVV10 is typically 20 to 30% too narrow, by our tests."], "caution": "The crystal's structure or ground state is in some doubt; see the notes after the results.", "structure": {"cell": {"a": 17.811, "b": 7.398, "c": 12.62}, "sites": [["Ba", "4a", 0.0567, 0.2283, 0], ["Ba", "4a", 0.1264, 0.1959, 0.385], ["Ba", "4a", 0.1257, 0.7186, 0.7639], ["Ba", "4a", 0.1885, 0.6987, 0.1512], ["Sn", "4a", 0.0237, 0.2737, 0.6545], ["Sn", "4a", 0.2321, 0.7139, 0.4932], ["S", "4a", 0.0048, 0.0388, 0.7776], ["S", "4a", 0.0378, 0.4603, 0.2226], ["S", "4a", 0.0439, 0.7907, 0.9948], ["S", "4a", 0.1125, 0.8398, 0.5276], ["S", "4a", 0.149, 0.3557, 0.6169], ["S", "4a", 0.1985, 0.1392, 0.1515], ["S", "4a", 0.2022, 0.4828, 0.9366], ["S", "4a", 0.2482, 0.9974, 0.8571]], "relaxed_in": "r²SCAN+rVV10", "starting_structure": "a measured one from the Crystallography Open Database"}, "values": {"filled_shells": {"Ba 5p": {"electrons_per_atom": 6.0, "centre_eV": -11.85, "lower_mark_eV": -12.6, "upper_mark_eV": -10.8}, "Sn 5s": {"electrons_per_atom": 1.1, "centre_eV": -8.07, "lower_mark_eV": -13.0, "upper_mark_eV": -5.7}, "Sn 5p": {"electrons_per_atom": 2.1, "centre_eV": null, "lower_mark_eV": null, "upper_mark_eV": -2.2}, "S 3p": {"electrons_per_atom": 5.1, "centre_eV": -1.38, "lower_mark_eV": -3.7, "upper_mark_eV": -0.3}}, "shares_within_0.3_eV_of_the_valence_band_top_percent": {"S 3p": 93, "Ba 5d": 4, "the rest": 3}, "shares_within_0.3_eV_of_the_conduction_band_bottom_percent": {"S 3p": 36, "Sn 5s": 31, "Ba 5d": 19, "Sn 5p": 3, "the rest": 13}, "shares_of_the_highest_filled_state_percent": {"S 3p": 95, "Ba 5d": 2, "the rest": 3}, "shares_of_the_lowest_empty_state_percent": {"S 3p": 35, "Sn 5s": 25, "Ba 5d": 6, "Sn 5p": 2, "the rest": 32}}, "ground_state": {"method": "r²SCAN+rVV10", "program": "our DFT code", "energy_above_hull_meV_per_atom": 14, "magnetic_order": "none"}, "notes_on_the_results": {"notes": ["Part of Sn 5p lies far down, among the s bands, which pull its lower mark down to −12.0 eV, and can pull its centre too, which comes out at −5.38 eV, so neither is given as a value.", "The highest energy at which Ba 5p holds most of the states is −11.28 eV, with no empty range between that and the next filled states.", "The remaining notes are on the crystal's structure and ground state.", "The crystal lies 14 meV per atom above another structure of this formula, one from the Materials Project in space group P2_1/c."]}, "run_times": {"this_property": ["Our DFT code, r²SCAN+rVV10 single point with density of states, 2 runs (56 atoms, 36 k-points, 160-point k-mesh for the density of states): 18 to 19 min each on 16 vCPUs (AMD EPYC).", "Of these, the runs added for the analysis of the shells (methods run: r²SCAN+rVV10) used 4.7 vCPU-hours.", "Of these, the runs added for the analysis of the band edges (methods run: r²SCAN+rVV10) used 5.1 vCPU-hours.", "A calculation may also rest on runs that weren't added for it."]}}